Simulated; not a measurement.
{"formula": "Hf6CO", "space_group": "C2/m", "property": "optical response and colour of a metal", "method": {"name": "r²SCAN", "program": "dft", "known_error": "In our tests on 21 metals, its reflectance near 633 nm missed the measured one by 4 percentage points in the median, but by 19 to 28 in copper, TiN and AuAl₂, and in an earlier test by 38 in VN."}, "notes": ["The spectrum is that of independent particles, without local fields or spin–orbit coupling. The free electrons' damping isn't calculated, but taken as 0.1 eV. The transitions between bands are smeared by 0.1 eV, and their lifetimes, which would smooth peaks and dips, are left out.", "A reflectance is a flat surface's at normal incidence, and the colour is that of its mirror reflection in daylight. They and ε are means over polarisations. The film is free-standing and has that mean ε, and the sunlight is AM1.5G. The sphere is far smaller than the wavelength, and a value for a range is a mean over photon energy.", "The lowest plasmon is taken as the first energy at which ε₁ rises through zero with an ε₂ under 2, or under 5 if that zero is sharp. The strongest peak of energy loss can lie far higher. Over 8 eV ε₁ often grazes zero, so the plasmon can be many eV wide, and another zero could have counted. Its energy hasn't been tested against measurement."], "caution": "The crystal's structure or ground state is in some doubt; see the notes after the results.", "structure": {"cell": {"a": 5.57, "b": 9.577, "c": 5.566, "beta": 107.81}, "sites": [["Hf", "4i", 0.2482, 0, 0.7516], ["Hf", "8j", 0.2492, 0.1609, 0.2505], ["C", "2a", 0, 0, 0], ["O", "2d", 0, 0.5, 0.5]], "relaxed_in": "r²SCAN", "starting_structure": "a calculated one from the Alexandria database"}, "values": {"unscreened_plasma_energy_of_free_electrons_eV": 3.09, "least_unscreened_plasma_energy_over_polarisations_eV": 2.44, "polarisation_of_plasmon_and_onset": "in the direction in which the crystal conducts best", "lowest_plasmon_eV": 17.5, "interband_onset_eV": null, "reflectance_percent": {"450 nm": 49, "550 nm": 52, "633 nm": 52, "650 nm": 53}, "permittivity_at_633_nm": {"ε1": 0.64, "ε2": 20}, "interband_ε2": {"0.5 eV": 42, "0.75 eV": 30, "1 eV": 29, "1.25 eV": 29, "1.5 eV": 25, "2 eV": 20, "3 eV": 12, "5 eV": 7.7}, "colour_CIELAB": {"L*": 77, "a*": -2, "b*": 2, "C*": 3}, "sunlight_absorbed_by_an_opaque_piece_percent": 45, "daylight_through_a_10_nm_film_percent": 24, "width_of_hyperbolic_range_eV": 0.0, "absorption_of_a_small_sphere_in_water_um2_per_um3": {"400 to 700 nm": 16, "700 to 1350 nm": 5.4}, "mean_interband_ε2_from_800_to_2500_nm": 30}, "ground_state": {"method": "r²SCAN", "program": "dft", "energy_above_hull_meV_per_atom": 97, "magnetic_order": "none"}, "notes_on_the_results": {"notes": ["The free electrons' plasma energy is 3.09 eV (4.0 at 52° from a, 2.6 at 34° from c and 2.4 along b). The plasmon is given for light polarised in the direction in which the crystal conducts best. That polarisation's ε₁ first rises through zero at 1.35 eV, but with an ε₂ of 16 that is too damped to count as a plasmon. The lowest zero that is sharp, or has little loss, is the plasmon at 17.50 eV.", "For light polarised in the direction in which the crystal conducts best, the ε₂ of the transitions between bands is already over 1 at 0.3 eV, the lowest energy that is looked at, so no onset is given. A clear window, in which it stays under 1 just above the plasmon, is looked for only where the plasmon lies under 5 eV.", "At 633 nm, by axis, ε is −1.5 + 29i along b, −0.07 + 19i at 35° from c and 3.5 + 14i at 53° from a. Depending on the polarisation, the reflectance runs from 44 to 60%, a contrast of 17 points by the unrounded values.", "The absorption of a small sphere of it in water has no strong, clear peak between 0.5 and 5 eV, but rises to 56 μm² per μm³ by 5 eV. The sphere's plasmon needs ε₁ near −3.5 and a small ε₂.", "From 1.71 eV to 4.84 eV, ε₁ is negative for one polarisation and positive for another, and that is the widest of several such stretches. But to count as hyperbolic it has to be larger in size than ε₂ in both, and no such range is 0.05 eV wide. Within that stretch it comes nearest at 2.30 eV, where ε is −5.6 + 23i along b and 3.7 + 15i at 48° from a.", "The remaining notes are on the crystal's structure and ground state.", "Another structure of this formula, one from Alexandria in space group P-31c, lies 54 meV per atom below the crystal."]}, "run_times": {"this_property": ["r²SCAN single point with independent-particle optics (8 atoms, 8×8×8 k-mesh, 156 bands, k·p interpolation between the k-points): 3.7 min on 4 vCPUs (AMD EPYC)."]}}